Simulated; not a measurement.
{"title": "SbH₃(g) → SbH₂* + H*, at the two atoms of one dimer (bare Ge and bare Ge) on otherwise H-covered Si(001)-2×1", "sort": "dissociative adsorption", "process": "epitaxy on Si from the vapour, or its doping, pretreatment or contamination", "equation": "SbH₃(g) → SbH₂* + H*", "surface": "H-covered Si(001)-2×1: rows of dimers, eight to a cell. Each dangling bond bears H, except at the reacting site. The site is the two atoms of one dimer (Ge and Ge), which are bare. What it costs to uncover a site isn't counted. In the equation, * marks a group on the surface.", "molecules": ["stibine"], "series": [{"series": "dissociative adsorption, as the reaction changes (crystal: Si; face: (001)-2×1; cover of the other sites: H; at the two atoms of one dimer (bare Ge and bare Ge))", "what_changes": "the reaction", "here": "SbH₃(g) → SbH₂* + H*"}, {"series": "dissociative adsorption, as the site's atoms change (reaction: SbH₃(g) → SbH₂* + H*; crystal: Si; face: (001)-2×1; cover of the other sites: H; site: the two atoms of one dimer)", "what_changes": "the site's atoms", "here": "at the two atoms of one dimer (bare Ge and bare Ge)"}, {"series": "dissociative adsorption, as the cover of the other sites changes (reaction: SbH₃(g) → SbH₂* + H*; crystal: Si; face: (001)-2×1; at the two atoms of one dimer (bare Ge and bare Ge))", "what_changes": "the cover of the other sites", "here": "H"}], "method": {"slab": "The slab has 7 atomic layers, and was built at the bulk's r²SCAN+rVV10 lattice constants. Its lowest two layers are held, as is the underside's ending of H. The top's reconstruction and cover were chosen, and weren't tested against others. For this record DFT relaxed all but the 64 held atoms of the slab's 158 (Ge₂Si₁₁₀H₄₆), in a periodic cell of 15.37 by 15.37 Å at 90° (2.36 nm²) that is 25 Å high.", "dft": "Plane-wave PAW DFT in our DFT code, with a cutoff of 510 eV (around which the plane waves fade out), the single k-point (0.25, 0.25), Gaussian smearing of 0.02 eV and a dipole correction. Each gas is one molecule in a box, at the same cutoff. Structures were converged on r²SCAN+rVV10's own forces, to 0.03 eV/Å unless a doubt says otherwise, by our optimiser, in which a learned potential only chooses the next point. Each energy is then a single point with a search for lower electronic states, magnetic ones included. The values in HSE06-D3(BJ), rev-vdW-DF2 and RPBE are such single points on r²SCAN+rVV10's structures, and not those methods' own minima or saddles. RPBE has no dispersion term, so can put a state that dispersion binds, as it does a large adsorbed molecule, far too high.", "search": "Paths were searched with the potential PET-MAD (PET-MAD-S 1.6, learned from r²SCAN without spin), with D3(BJ) added. From 2 choices of reacting atoms it relaxed 110 poses with the bonds half made, tried to climb from 18 of them to saddles, and drove the bonds from 10 other starts, and found 21 paths, repeats included. 5 of the lowest paths were then tried in DFT. The record gives one that runs downhill from the gas if there is one, and otherwise the lowest, preferring those without side reactions. Each saddle has a negative curvature in DFT, and was followed down on both sides. A lower path, or another reaction altogether, may exist. Any barrier between the gas and the path's start wasn't searched for in DFT.", "clusters": "A value “on a cluster” is the slab's in HSE06-D3(BJ), plus the named method's less HSE06-D3(BJ)'s on H15Ge2SbSi7, which is cut from each structure around the reacting atoms, with H on its 12 cut bonds. A gas is its own cluster. Those runs are our DFT code's, all-electron and scalar-relativistic, with the functionals in x2c-TZVPPall with added diffuse functions, and with no counterpoise correction. CCSD(T) is on restricted Hartree–Fock orbitals, with a frozen core and frozen natural orbitals, in x2c-TZVPPall, and MP2 adds the step to x2c-QZVPPall with diffuse functions, without extrapolating. Whatever the cluster leaves out, such as most of a molecule's binding by dispersion, stays the hybrid's. As a test of the cut, the change from r²SCAN+rVV10 to HSE06-D3(BJ) in the barrier differs by 0.06 eV between cluster and slab, or 13% of that value.", "zero_point_terms": "They are harmonic, from the vibrations of 10 atoms at and around the reacting bonds, with all the others held. Each is for r²SCAN+rVV10's own states, and needn't suit a method whose value is between others.", "warnings": "The optimiser's points go through the program's interface for dynamics, which can warn of a trajectory's energy whenever the search jumps to an unrelated structure. A real change of electronic state at a given structure shows against its single point, and is then listed as a doubt."}, "known_errors": ["This sort of step missed our check against measurements. Against 3 measured activation energies of hydrides' and HCl's sticking on Si(001) and Ge(001), with zero-point terms added and the lowest of our mechanisms for each, r²SCAN+rVV10 was off by 0.33 eV on average (98% of their mean size), and too low in each. On the same structures the error was 0.26 eV (77%) in HSE06-D3(BJ), 0.21 eV (62%) in rev-vdW-DF2, 0.19 eV (57%) in RPBE. An apparent activation energy of sticking is only a rough measure of the saddle's energy from the gas.", "In 94 random steps of this kind, a second search with two to four times the tries found a path more than 0.1 eV lower, or one with no barrier, in 6, where barriers averaged 1.0 eV. Six slower ones hadn't ended, and neither search can find a mechanism that wasn't among its routes.", "On our structures, mostly of non-metals, VASP's single points repeated 133 of r²SCAN+rVV10's barriers to 0.008 eV on average (1% of their mean size), and 159 reaction energies to 0.012 eV (1%). A finer k-mesh moved such values by under 0.01 eV on average (under 1%), and by 0.17 eV at most.", "Energies are electronic ones, extrapolated to no smearing, with no zero-point, thermal or entropy terms and no spin–orbit coupling. They hold for this slab and coverage, and the slab's size wasn't varied for this case."], "reacting_bonds": {"site_and_mechanism": "SbH₂ goes to a surface Ge atom and H to the other", "bonds_to_form": ["Sb159–Ge12", "H160–Ge11"], "bonds_to_break": ["Sb159–H160"]}, "outcome": "One saddle was found on the path.", "values": [{"quantity": "barrier", "definition": "The energy of the saddle less that of the adsorbed complex. The path itself starts 0.30 eV above the latter, and no barrier between those two was calculated.", "eV": {"r²SCAN+rVV10": 0.46, "CCSD(T) on a cluster": 0.63, "HSE06-D3(BJ)": 0.61, "rev-vdW-DF2": 0.46, "RPBE": 0.42, "ωB97M-V on a cluster": 0.74}, "agreement": "The slab's 3 methods with dispersion span 0.15 eV, or 33% of r²SCAN+rVV10's value.", "zero_point_term_to_add_eV": {"r²SCAN+rVV10": -0.04}}, {"quantity": "saddle's energy from the gas", "definition": "The energy of the saddle less that of the reactants apart. It's negative where the saddle lies below the gas's level.", "eV": {"r²SCAN+rVV10": -0.3, "CCSD(T) on a cluster": -0.2, "HSE06-D3(BJ)": -0.38, "rev-vdW-DF2": -0.2, "RPBE": 0.22, "ωB97M-V on a cluster": -0.15}, "agreement": "The slab's 3 methods with dispersion agree on the sign, and span 0.18 eV, or 60% of r²SCAN+rVV10's value. RPBE, without dispersion, has the opposite sign to r²SCAN+rVV10.", "zero_point_term_to_add_eV": {"r²SCAN+rVV10": 0.01}}, {"quantity": "reverse barrier", "definition": "The energy of the saddle less that of the path's end.", "eV": {"r²SCAN+rVV10": 1.94, "CCSD(T) on a cluster": 2.13, "HSE06-D3(BJ)": 2.0, "rev-vdW-DF2": 1.72, "RPBE": 1.7, "ωB97M-V on a cluster": 2.18}, "agreement": "The slab's 3 methods with dispersion span 0.28 eV, or 14% of r²SCAN+rVV10's value.", "zero_point_term_to_add_eV": {"r²SCAN+rVV10": -0.06}}, {"quantity": "adsorption energy", "definition": "The energy of the adsorbed complex less that of the reactants apart. It's negative where the gas binds. In that state Ge12–Sb159 formed already, though none of the step's bonds has parted. Only places near the reacting sites were searched.", "eV": {"r²SCAN+rVV10": -0.77, "CCSD(T) on a cluster": -0.83, "HSE06-D3(BJ)": -0.98, "rev-vdW-DF2": -0.66, "RPBE": -0.2, "ωB97M-V on a cluster": -0.89}, "agreement": "The slab's 3 methods with dispersion agree on the sign, and span 0.32 eV, or 42% of r²SCAN+rVV10's value. RPBE, without dispersion, has the same sign as r²SCAN+rVV10.", "zero_point_term_to_add_eV": {"r²SCAN+rVV10": 0.05}}, {"quantity": "reaction energy", "definition": "The energy of the path's end less that of the reactants apart. It's negative where the step releases energy. The product is the minimum in which this path ends, and may not be the lowest.", "eV": {"r²SCAN+rVV10": -2.24, "CCSD(T) on a cluster": -2.33, "HSE06-D3(BJ)": -2.37, "rev-vdW-DF2": -1.92, "RPBE": -1.48, "ωB97M-V on a cluster": -2.33}, "agreement": "The slab's 3 methods with dispersion agree on the sign, and span 0.45 eV, or 20% of r²SCAN+rVV10's value. RPBE, without dispersion, has the same sign as r²SCAN+rVV10.", "zero_point_term_to_add_eV": {"r²SCAN+rVV10": 0.07}}], "rate_constants": {"about": "log₁₀ of rates in s⁻¹ over one saddle at one site, by harmonic transition-state theory. Each takes its method's energies, and r²SCAN+rVV10's quantum vibrations of the atoms that the zero-point terms cover, with those under 50 cm⁻¹ raised to that. The spread is that of the methods with dispersion. It isn't the whole error, since tunnelling, other paths, anharmonic motion and the other atoms' entropy are left out. None is given where a barrier is too low for the theory, or from a molecule that the method binds by under 3kT. They haven't been checked against measurements, and aren't rates of growth or etching.", "tables": [{"of": "From the gas over the saddle. It's for a free site and an ideal gas at 1 Torr, and holds while adsorbed molecules mostly desorb again. None is given where they would mostly fill the site.", "rates": [{"celsius": 400, "log10_per_second": {"r²SCAN+rVV10": 3.7, "CCSD(T) on a cluster": 3.0, "HSE06-D3(BJ)": 4.3, "rev-vdW-DF2": 3.0, "RPBE": -0.2, "ωB97M-V on a cluster": 2.6}, "spread_in_decades": 1.7}, {"celsius": 600, "log10_per_second": {"r²SCAN+rVV10": 3.4, "CCSD(T) on a cluster": 2.8, "HSE06-D3(BJ)": 3.8, "rev-vdW-DF2": 2.8, "RPBE": 0.4, "ωB97M-V on a cluster": 2.5}, "spread_in_decades": 1.3}, {"celsius": 800, "log10_per_second": {"r²SCAN+rVV10": 3.2, "CCSD(T) on a cluster": 2.7, "HSE06-D3(BJ)": 3.6, "rev-vdW-DF2": 2.7, "RPBE": 0.7, "ωB97M-V on a cluster": 2.5}, "spread_in_decades": 1.1}, {"celsius": 1000, "log10_per_second": {"r²SCAN+rVV10": 3.1, "CCSD(T) on a cluster": 2.7, "HSE06-D3(BJ)": 3.4, "rev-vdW-DF2": 2.7, "RPBE": 1.0, "ωB97M-V on a cluster": 2.5}, "spread_in_decades": 0.9}]}, {"of": "From the adsorbed complex over the saddle. The molecule can desorb instead, so this doesn't rank gases by how readily they react.", "rates": [{"celsius": 400, "log10_per_second": {"r²SCAN+rVV10": 8.9, "CCSD(T) on a cluster": 7.6, "HSE06-D3(BJ)": 7.8, "rev-vdW-DF2": 8.9, "RPBE": null, "ωB97M-V on a cluster": 6.8}, "spread_in_decades": 2.1}, {"celsius": 600, "log10_per_second": {"r²SCAN+rVV10": 9.6, "CCSD(T) on a cluster": 8.6, "HSE06-D3(BJ)": 8.8, "rev-vdW-DF2": 9.6, "RPBE": null, "ωB97M-V on a cluster": 8.0}, "spread_in_decades": 1.6}, {"celsius": 800, "log10_per_second": {"r²SCAN+rVV10": 10.1, "CCSD(T) on a cluster": 9.3, "HSE06-D3(BJ)": 9.4, "rev-vdW-DF2": 10.1, "RPBE": null, "ωB97M-V on a cluster": 8.8}, "spread_in_decades": 1.3}, {"celsius": 1000, "log10_per_second": {"r²SCAN+rVV10": 10.4, "CCSD(T) on a cluster": 9.7, "HSE06-D3(BJ)": 9.8, "rev-vdW-DF2": 10.4, "RPBE": null, "ωB97M-V on a cluster": 9.3}, "spread_in_decades": 1.1}]}, {"of": "Backwards from the path's end over the saddle.", "rates": [{"celsius": 400, "log10_per_second": {"r²SCAN+rVV10": -1.3, "CCSD(T) on a cluster": -2.8, "HSE06-D3(BJ)": -1.8, "rev-vdW-DF2": 0.3, "RPBE": 0.5, "ωB97M-V on a cluster": -3.2}, "spread_in_decades": 3.5}, {"celsius": 600, "log10_per_second": {"r²SCAN+rVV10": 1.9, "CCSD(T) on a cluster": 0.8, "HSE06-D3(BJ)": 1.6, "rev-vdW-DF2": 3.2, "RPBE": 3.3, "ωB97M-V on a cluster": 0.5}, "spread_in_decades": 2.7}, {"celsius": 800, "log10_per_second": {"r²SCAN+rVV10": 4.0, "CCSD(T) on a cluster": 3.1, "HSE06-D3(BJ)": 3.7, "rev-vdW-DF2": 5.0, "RPBE": 5.1, "ωB97M-V on a cluster": 2.8}, "spread_in_decades": 2.2}, {"celsius": 1000, "log10_per_second": {"r²SCAN+rVV10": 5.4, "CCSD(T) on a cluster": 4.6, "HSE06-D3(BJ)": 5.2, "rev-vdW-DF2": 6.3, "RPBE": 6.3, "ωB97M-V on a cluster": 4.4}, "spread_in_decades": 1.9}]}]}, "states": {"about": "All of these are r²SCAN+rVV10's, unless a key names another method. An atom's number is its place in the cell, and a bonded neighbour is any atom within about 1.3 times the sum of the covalent radii, which at a saddle can be a mere contact. Energies count from the surface before the step, with any arriving gas far away. An imaginary wavenumber is from DFT's curvature along a direction that the optimiser's model gave, so its size is a lower limit. Stiff vibrations are the harmonic ones above 1300 cm⁻¹, of the atoms around the reacting bonds alone. Bader's charges are left out where their basins were doubtful, and on a slab with covalent bonds between like atoms, where their signs can mislead. Löwdin's are on another scale, and are too positive by the electrons that their orbitals miss, as their mean shows. A slab's gap and edges are those of the whole thin slab at its k-points, surface states and underside included, so they aren't the material's own. Those points omit Γ, so they can overstate even the slab's gap, and serve only to compare states. Where a molecule has no bound empty level, its LUMO is a state of its box. The dipole is the whole cell's, and is positive where its positive end is on top.", "in_order": [{"state": "the surface before the step", "is": "a minimum", "bonded_neighbours_Å": {"Ge11": "Si23 2.38, Si27 2.38, Ge12 2.48", "Ge12": "Si24 2.47, Si28 2.47, Ge11 2.48"}, "loewdin_charges_e": {"Ge11": 0.19, "Ge12": -0.16, "mean of all atoms": 0.04}, "gap_eV": {"r²SCAN+rVV10": 1.22, "HSE06-D3(BJ)": 1.64}, "band_edges_from_the_vacuum_eV": {"r²SCAN+rVV10": {"highest_filled": -5.28, "lowest_empty": -4.06}, "HSE06-D3(BJ)": {"highest_filled": -5.48, "lowest_empty": -3.83}}, "dipole_e_Å": 0.16}, {"state": "the arriving gas", "is": "a molecule of SbH₃", "lengths_Å": {"Sb159–H160": 1.71}, "stiff_vibrations_per_cm": [1952, 1958, 1958], "bonded_neighbours_Å": {"Sb159": "H162 1.71, H161 1.71, H160 1.71", "H160": "Sb159 1.71"}, "loewdin_charges_e": {"Sb159": 0.31, "H160": -0.06, "mean of all atoms": 0.04}, "homo_lumo_gap_eV": {"r²SCAN+rVV10": 6.06, "HSE06-D3(BJ)": 6.45}}, {"state": "the adsorbed complex", "is": "a minimum off the path, the lowest that was found with the gas whole, which may lie at another site", "energy_eV": -0.77, "lengths_Å": {"Sb159–H160": 1.69, "Sb159–Ge12": 2.73, "Sb159–Si24": 3.94}, "stiff_vibrations_per_cm": [1991, 2008, 2014], "bonded_neighbours_Å": {"Ge12": "Si28 2.40, Si24 2.40, Ge11 2.56, Sb159 2.73", "Si24": "Si8 2.35, Si39 2.35, Si40 2.37, Ge12 2.40", "Sb159": "H161 1.69, H162 1.69, H160 1.69, Ge12 2.73", "H160": "Sb159 1.69"}, "loewdin_charges_e": {"Ge12": -0.01, "Si24": 0.02, "Sb159": 0.68, "H160": -0.02, "mean of all atoms": 0.04}, "gap_eV": {"r²SCAN+rVV10": 1.81, "HSE06-D3(BJ)": 2.22}, "dipole_e_Å": 0.62}, {"state": "the path's start", "is": "a minimum", "energy_eV": -0.46, "lengths_Å": {"Sb159–Ge12": 3.8, "H160–Ge11": 1.89, "Sb159–H160": 1.79}}, {"state": "the saddle", "is": "a saddle", "energy_eV": -0.3, "lengths_Å": {"Sb159–Ge12": 3.15, "H160–Ge11": 1.67, "Sb159–H160": 2.0}, "angles_deg": {"H160–Sb159–Ge12": 73, "Sb159–H160–Ge11": 122}, "imaginary_wavenumber_per_cm": 93, "stiff_vibrations_per_cm": [1485, 1786, 1948], "bonded_neighbours_Å": {"Ge11": "H160 1.67, Si23 2.39, Si27 2.39, Ge12 2.52, Sb159 3.21", "Ge12": "Si28 2.43, Si24 2.43, Ge11 2.52, Sb159 3.15", "Sb159": "H162 1.71, H161 1.75, H160 2.00, Ge12 3.15, Ge11 3.21", "H160": "Ge11 1.67, Sb159 2.00"}, "loewdin_charges_e": {"Ge11": 0.1, "Ge12": -0.24, "Sb159": 0.52, "H160": -0.06, "mean of all atoms": 0.04}, "gap_eV": {"r²SCAN+rVV10": 1.16, "HSE06-D3(BJ)": 1.51}, "dipole_e_Å": 0.45}, {"state": "the path's end", "is": "a minimum", "energy_eV": -2.24, "lengths_Å": {"Sb159–Ge12": 2.65, "H160–Ge11": 1.54, "Sb159–H160": 4.13}, "stiff_vibrations_per_cm": [1917, 1927, 2056], "bonded_neighbours_Å": {"Ge11": "H160 1.54, Si27 2.39, Si23 2.39, Ge12 2.50", "Ge12": "Si24 2.39, Si28 2.40, Ge11 2.50, Sb159 2.65", "Sb159": "H161 1.71, H162 1.72, Ge12 2.65", "H160": "Ge11 1.54"}, "loewdin_charges_e": {"Ge11": 0.05, "Ge12": -0.06, "Sb159": 0.27, "H160": -0.02, "mean of all atoms": 0.04}, "gap_eV": {"r²SCAN+rVV10": 1.99, "HSE06-D3(BJ)": 2.44}, "dipole_e_Å": 0.24}]}, "structures": {"about": "Positions in Å of the reacting groups and the atoms that hold them, with the vacuum along +z. The slab is periodic in its plane, so two bonded atoms may be printed a cell apart. The minima and saddles are r²SCAN+rVV10's.", "the path's start": "Ge11 8.66 7.69 14.73; Ge12 11.10 7.69 15.40; Si23 7.78 5.70 13.74; Si24 11.43 5.83 13.82; Si27 7.79 9.68 13.73; Si28 11.43 9.55 13.81; Sb159 8.33 7.70 18.00; H160 7.67 7.80 16.34; H161 6.76 7.15 18.48; H162 8.82 6.09 17.73", "the saddle": "Ge11 8.53 7.69 14.80; Ge12 11.01 7.69 15.26; Si23 7.78 5.69 13.74; Si24 11.44 5.80 13.80; Si27 7.78 9.68 13.73; Si28 11.44 9.58 13.79; Sb159 9.31 7.63 17.92; H160 8.02 7.71 16.39; H161 7.73 7.13 18.47; H162 9.74 5.98 17.78", "the path's end": "Ge11 8.38 7.69 15.03; Ge12 10.88 7.68 15.04; Si23 7.79 5.74 13.77; Si24 11.43 5.74 13.76; Si27 7.79 9.64 13.77; Si28 11.43 9.63 13.76; Sb159 11.84 7.71 17.50; H160 7.84 7.69 16.47; H161 10.83 6.39 17.93; H162 13.10 6.64 17.07"}, "run_times": ["relaxations with the learned potential PET-MAD and D3(BJ) (158 atoms): 49 s on 8 vCPUs (AMD EPYC).", "search for the step's paths with the learned potential PET-MAD and D3(BJ) (162 atoms): 1,712 s on 16 vCPUs (AMD EPYC).", "r²SCAN+rVV10 relaxation in our DFT code, with the learned potential PET-MAD choosing the steps, 4 runs (158 to 162 atoms): 53 to 347 s each on 16 vCPUs (AMD EPYC, Intel Xeon).", "r²SCAN+rVV10 single point in our DFT code, with a search for lower electronic states, 7 runs (158 to 162 atoms): 80 to 191 s each on 16 vCPUs (AMD EPYC, Intel Xeon).", "r²SCAN+rVV10 relaxation of a molecule in our DFT code, with the learned potential PET-MAD choosing the steps (4 atoms): 17 s on 8 vCPUs (AMD EPYC).", "r²SCAN+rVV10 single point of a molecule in our DFT code, with a search for lower electronic states (4 atoms): 16 s on 8 vCPUs (AMD EPYC).", "r²SCAN+rVV10 search for saddles and their ends in our DFT code, with the learned potential PET-MAD choosing the steps (162 atoms): 990 s on 16 vCPUs (AMD EPYC).", "rev-vdW-DF2 single point of a molecule in our DFT code, with a search for lower electronic states (4 atoms): 13 s on 8 vCPUs (AMD EPYC).", "RPBE single point of a molecule in our DFT code, with a search for lower electronic states (4 atoms): 8 s on 8 vCPUs (AMD EPYC).", "HSE06-D3(BJ) single point of a molecule in our DFT code, with a search for lower electronic states (4 atoms): 15 s on 8 vCPUs (AMD EPYC).", "rev-vdW-DF2 single point in our DFT code, with a search for lower electronic states (158 atoms): 59 s on 16 vCPUs (AMD EPYC).", "RPBE single point in our DFT code, with a search for lower electronic states (158 atoms): 41 s on 16 vCPUs (AMD EPYC).", "HSE06-D3(BJ) single point in our DFT code, with a search for lower electronic states (158 atoms): 26 s on one H200.", "rev-vdW-DF2 single points on 3 structures in our DFT code, with a search for lower electronic states (162 atoms): 281 s on 16 vCPUs (AMD EPYC).", "RPBE single points on 3 structures in our DFT code, with a search for lower electronic states (162 atoms): 534 s on 16 vCPUs (Intel Xeon).", "HSE06-D3(BJ) single points on 3 structures in our DFT code, with a search for lower electronic states (162 atoms): 75 s on one H100.", "r²SCAN+rVV10 force constants by finite differences in our DFT code, 4 runs (158 to 162 atoms): 310 to 941 s each on 16 vCPUs (AMD EPYC).", "r²SCAN+rVV10 force constants by finite differences in our DFT code (4 atoms): 52 s on 8 vCPUs (AMD EPYC).", "single points of a molecule or a capped cluster in HSE06-D3(BJ), ωB97M-V, r²SCAN+rVV10, in a triple-zeta basis, in our DFT code, 5 runs (4 to 25 atoms): 6 to 53 s each on 8 vCPUs (AMD EPYC).", "CCSD(T) of a molecule or a capped cluster in a triple-zeta basis, with MP2 in a quadruple-zeta one, in our DFT code, 4 runs (21 to 25 atoms): 72 to 268 s each on 32 vCPUs (AMD EPYC).", "CCSD(T) of a molecule or a capped cluster in a triple-zeta basis, with MP2 in a quadruple-zeta one, in our DFT code (4 atoms): 7 s on 8 vCPUs (AMD EPYC)."]}